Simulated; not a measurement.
{"formula": "La5PdAg4", "space_group": "P4/mmm", "property": "Bader charges", "method": {"name": "r²SCAN, with Bader's analysis of the density", "program": "our DFT code", "known_error": "In our tests on over 100 crystals, our DFT code's and VASP's mean charges of an element differed by 0.01 e in the median, and by about 0.3 e at most, in perchlorates, where our DFT code's match a calculation with all the electrons."}, "notes": ["Sites are numbered by element in the order of the structure's list, and are given only where an element's atoms differ by 0.05 e or more.", "A Bader charge is not an oxidation state: in a salt it's usually smaller, and in an alloy it also counts how the atoms share the space.", "Our own script averages the atoms' charges, and gives any maximum of the density on a bond between two like atoms of a non-metal or metalloid to those atoms.", "Electrons between the atoms, as in an electride, count as an atom's unless the density has a maximum there."], "values": {"mean_charges_e": {"La": 1.33, "Pd": -1.51, "Ag": -1.29}, "charges_of_unlike_sites_e": {"Ag1": -1.32, "Ag2": -1.26}, "mean_basin_volumes_Å3": {"La": 24.4, "Pd": 28.5, "Ag": 30.2}}, "structure": {"cell": {"a": 3.776, "c": 19.033}, "sites": [["La", "1a", 0, 0, 0], ["La", "2g", 0, 0, 0.2033], ["La", "2g", 0, 0, 0.4085], ["Pd", "1d", 0.5, 0.5, 0.5], ["Ag", "2h", 0.5, 0.5, 0.1019], ["Ag", "2h", 0.5, 0.5, 0.3035]], "relaxed_in": "r²SCAN", "starting_structure": "a calculated one from the Alexandria database"}, "ground_state": {"method": "r²SCAN", "program": "our DFT code", "energy_above_hull_meV_per_atom": 25, "magnetic_order": "none"}, "run_times": {"this_property": ["Our DFT code, r²SCAN single point with Bader charges (10 atoms, 324 k-points): 36 s on 4 vCPUs (AMD EPYC)."]}}